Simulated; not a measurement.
{"formula": "Y5Mg24", "space_group": "I-43m", "property": "magnetic ground state among collinear orders", "method": {"name": "r²SCAN", "program": "dft", "known_error": "On metals with no moment on V to Ni or in an f shell in our tests, it told rightly whether a magnet has a net moment or is an antiferromagnet in 4 of 7, gave moments to 7 of 18 that have no magnetic order, and made weak magnets' moments several times too large. Its competing phases and elements may have used one too. Put on one zero, their energies agreed within 0.13 meV per atom in nine of ten, but about one magnetic run in fifty ended in another state."}, "notes": ["The moments are spins alone, and a site's is that within a sphere whose radius is about 0.4 of its atom's shortest bond.", "A label such as Y1 counts that element's sites, in the structure's order.", "The polarisation is averaged over about 0.1 eV."], "caution": "Some of these results are doubtful; see the notes after them.", "values": {"magnetic_order": "ferromagnetic", "kind_of_order_is_decided_in_this_method": false, "net_moment_μB_per_formula_unit": 0.46, "magnetisation_T": 0.008, "site_moments_μB": {"Y1": 0.13}, "spin_polarisation_at_fermi_level_percent": 11, "list_of_orders": [{"order": "parallel spins (0.3 μB on Y)", "energy_meV_per_magnetic_atom": 0}, {"order": "spins opposed in 3/4 of the Y1–Y1 pairs at 9.75 Å", "energy_meV_per_magnetic_atom": 10.1}, {"order": "spins opposed in half of the Y1–Y1 pairs at 9.75 Å", "energy_meV_per_magnetic_atom": 10.5}, {"order": "no moments", "energy_meV_per_magnetic_atom": 12.3}]}, "structure": {"cell": {"a": 11.255}, "sites": [["Y", "2a", 0, 0, 0], ["Y", "8c", 0.1876, 0.1876, 0.1876], ["Mg", "24g", 0.09, 0.09, 0.7189], ["Mg", "24g", 0.1438, 0.1438, 0.4683]], "relaxed_in": "r²SCAN", "starting_structure": "a calculated one from the Materials Project"}, "ground_state": {"method": "r²SCAN", "program": "dft", "energy_above_hull_meV_per_atom": 10}, "notes_on_the_results": {"notes": ["By their coarse meshes of k-points, the list's energies can be several meV off.", "The magnetic order is undecided, since the lowest states are too close to rank with confidence. One of them has opposed spins and no net moment, and the values are for another. DFT often gives a metal weak moments that the real one lacks, so this one's may not be real.", "No state is clearly lower than this one, of those found from five collinear starts. The list's distances and energies, per magnetic atom, are from rougher runs with fewer k-points, on the structure relaxed from parallel spins. With the full k-points, and relaxed only where that promised a gain, the best other state lies 0.2 meV per magnetic atom lower. That is so slight that parallel spins are shown by convention. Most of the moment lies outside the spheres of the atoms that count as magnetic, so these energies aren't couplings between those atoms' spins. The atoms that count as magnetic here are 1/5 of the Y."]}}